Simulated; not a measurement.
{"formula": "K3CaNp2O9", "space_group": "P3m1", "property": "magnetic ground state among collinear orders", "method": {"name": "r²SCAN+U (U = 1 eV on Np)", "program": "dft", "known_error": "Our tests don't give its error for the magnetic order of a compound of Np or Pu, and it can choose the wrong order, or give one to a crystal that really has none."}, "notes": ["The moments are spins alone, and a site's is that within a sphere whose radius is about 0.4 of its atom's shortest bond.", "A label such as Np2 counts that element's sites, in the structure's order.", "The values with spin–orbit coupling rest on a further run, with no atom moved and the spins started along c. All the others leave it out. A small change in an actinide's spin doesn't show that the coupling matters little.", "The moments on neptunium are the spins alone, without the orbital moment, which opposes the spin and is usually as large or larger. The real moments on neptunium, and their order, may be quite different, or they may vanish.", "With spin–orbit coupling a gap in r²SCAN+U is usually too narrow, so it needn't be nearer the real one than the gap without.", "With a U, an order of the f orbitals can distort a crystal far more than it really does."], "caution": "Some of these results are doubtful; see the notes after them.", "values": {"magnetic_order": "ferromagnetic", "kind_of_order_is_decided_in_this_method": false, "net_moment_μB_per_formula_unit": 1.0, "magnetisation_T": 0.05, "site_moments_μB": {"Np2": 1.01, "Np1": -0.04, "O3": -0.06}, "with_spin_orbit": {"sizes_of_spin_moments_μB": {"Np": {"from": 0.04, "to": 0.94}}, "net_spin_moment_μB_per_formula_unit": 0.94}, "without_it_on_the_same_k_points": {"sizes_of_spin_moments_μB": {"Np": {"from": 0.04, "to": 1.01}}, "net_spin_moment_μB_per_formula_unit": 1.0}, "list_of_orders": [{"order": "parallel spins", "energy_meV_per_magnetic_atom": 0}, {"order": "spins opposed in none of the Np2–Np2 pairs at 6.04 Å and all at 7.42 Å", "energy_meV_per_magnetic_atom": 0.0}, {"order": "spins opposed in 2/3 of the Np2–Np2 pairs at 6.04 Å and none at 7.42 Å", "energy_meV_per_magnetic_atom": 0.1}, {"order": "spins opposed in 2/3 of the Np2–Np2 pairs at 6.04 Å and all at 7.42 Å", "energy_meV_per_magnetic_atom": 0.2}]}, "structure": {"cell": {"a": 6.037, "c": 7.416}, "sites": [["K", "1a", 0, 0, 0], ["K", "1b", "1/3", "2/3", 0.3362], ["K", "1c", "2/3", "1/3", 0.6483], ["Ca", "1a", 0, 0, 0.4923], ["Np", "1b", "1/3", "2/3", 0.8301], ["Np", "1c", "2/3", "1/3", 0.1616], ["O", "3d", 0.1798, 0.8202, 0.6796], ["O", "3d", 0.4961, 0.5039, 0.9909], ["O", "3d", 0.822, 0.178, 0.3114]], "relaxed_in": "r²SCAN+U (U = 1 eV on Np)", "starting_structure": "a calculated one from the Alexandria database"}, "ground_state": {"method": "r²SCAN+U", "program": "dft", "energy_above_hull_meV_per_atom": 59}, "notes_on_the_results": {"notes": ["By their coarse meshes of k-points, the list's energies can be several meV off.", "The lowest orders that were compared lie within 1 meV per magnetic atom of each other, so in this method the crystal would order only below about 10 K, if at all, unless other pairs of spins couple more strongly.", "The crystal's relaxation began in space group P-3m1 with 15 atoms in the primitive cell, and didn't keep that symmetry.", "The magnetic order is undecided, since the lowest states are too close to rank with confidence. One of them has opposed spins and no net moment, and the values are for another.", "This is the lowest state found from five collinear starts. The list's distances and energies, per magnetic atom, are from rougher runs with fewer k-points, on the structure relaxed from parallel spins. With the full k-points, and relaxed only where that promised a gain, the best other state lies within 0.1 meV per magnetic atom of it. The list leaves out the state without moments, which lies at +917. The atoms that count as magnetic here are half of the Np.", "The electrons with a U may settle in several states, and this is the lowest that a search found in this cell. The orbitals with a U have less symmetry than the starting structure, and the atoms were free to follow. A run that starts from free atoms' orbitals, with high parallel spins, ends instead in a metal. That lies 16 meV per atom above the lowest state that a search of the orbitals finds, with both on a starting guess that a learned potential had relaxed and DFT hadn't."]}}